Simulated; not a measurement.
{"formula": "Ni6GaSn", "space_group": "P-6m2", "property": "relaxed structure and formation energy", "method": {"name": "r²SCAN", "program": "dft", "known_error": "On magnetic metals in our tests, it missed measured formation enthalpies by 0.08 eV per atom and volumes by 2% on average. Its competing phases and elements may have used any of our builds. Put on one zero, their energies agreed within 0.13 meV per atom in nine of ten, but about one magnetic run in fifty ended in another state."}, "notes": ["A learned potential took the relaxation's first steps, and DFT finished it. No distortion of lower symmetry was looked for, except any that an order of spins or orbitals brings, so the crystal may be unstable against one.", "The values with spin–orbit coupling rest on a further run, with no atom moved and the spins started along c. All the others leave it out.", "The hull is built from a list of measured and predicted phases of these elements, in the same method. Most of those were relaxed by a learned potential and then loosely by DFT, which in a few left the potential's cell as it was.", "In our tests the cohesive energies of 22 transition metals missed by 0.4 eV per atom on average, and a compound carries its elements' errors in proportion.", "The states at the Fermi level are averaged over about 0.1 eV.", "A label such as Ni1 counts that element's sites, in the structure's order.", "The formation energy is relative to ferromagnetic fcc Ni, α-Ga and grey Sn.", "r²SCAN puts grey tin, the reference for Sn, about 0.1 eV per atom too far below white tin, the metal (against the real difference in Mehl et al., arXiv:2010.07168). So a metal's formation energy can be about 0.1 eV too high for each Sn atom, as our fit to measured intermetallics also finds, with a wide scatter. That changes its energy above the hull only where elemental Sn is a competing phase."], "caution": "Some of these results are doubtful; see the notes after them.", "values": {"formation_energy_eV_per_atom": -0.176, "energy_above_hull_meV_per_atom": 30, "cohesive_energy_eV_per_atom": 4.43, "band_gap_eV": 0.0, "states_at_fermi_level_per_eV_per_atom": 0.59, "unenhanced_sommerfeld_coefficient_mJ_per_K2_per_mol_of_atoms": 1.38, "density_g_per_cm3": 9.47, "volume_Å3_per_atom": 11.85, "magnetic_order": "antiferromagnetic", "kind_of_order_is_decided_in_this_method": true, "net_moment_μB_per_formula_unit": 0.0, "formation_energy_with_spin_orbit_eV_per_atom": -0.176, "band_gap_with_spin_orbit_eV": 0.0, "states_at_fermi_level_with_spin_orbit_per_eV_per_atom": 0.59, "dimensions_of_bonding": 3, "is_polar": false, "nearest_neighbours_Å": {"Ni–Ni": 2.45, "Ni–Ga": 2.55, "Ni–Sn": 2.58}, "neighbours": {"Ni1": "8 Ni (2 at 2.45, 4 at 2.52 and 2 at 2.70 Å), 2 Ga at 2.58 Å and 2 Sn at 2.58 Å [anticuboctahedron]", "Ni2": "8 Ni (4 at 2.52, 2 at 2.55 and 2 at 2.61 Å), 2 Ga at 2.55 Å and 2 Sn at 2.58 Å [anticuboctahedron]", "Ga": "12 Ni (6 at 2.55 and 6 at 2.58 Å) [anticuboctahedron]", "Sn": "12 Ni at 2.58 Å [anticuboctahedron]"}, "shortest_distances_of_other_pairs_Å": {"Ga–Sn": 3.62}, "lowest_mixture_of_other_formulas": [{"formula": "Ni3Ga", "space_group": "Pm-3m", "share_of_atoms": 0.5, "formation_energy_eV_per_atom": -0.278, "structure_is_from": "the Materials Project"}, {"formula": "Ni3Sn2", "space_group": "Pnma", "share_of_atoms": 0.312, "formation_energy_eV_per_atom": -0.215, "structure_is_from": "the Materials Project"}, {"formula": "Ni", "share_of_atoms": 0.188}], "energy_above_that_mixture_meV_per_atom": 30}, "structure": {"cell": {"a": 5.156, "c": 4.118}, "sites": [["Ni", "3j", 0.5081, 0.4919, 0], ["Ni", "3k", 0.8314, 0.1686, 0.5], ["Ga", "1a", 0, 0, 0], ["Sn", "1d", "1/3", "2/3", 0.5]], "relaxed_in": "r²SCAN", "before_relaxation": {"source": "a calculated one from the Open Quantum Materials Database", "space_group": "P-6m2", "cell": {"a": 5.213, "c": 4.164}, "sites": [["Ni", "3j", 0.5076, 0.4924, 0], ["Ni", "3k", 0.8314, 0.1686, 0.5], ["Ga", "1a", 0, 0, 0], ["Sn", "1d", "1/3", "2/3", 0.5]]}}, "notes_on_the_results": {"notes": ["Another structure of this formula, one built by analogy with a form of Ni₆GaSi, in space group P4/mmm, lies 21 meV per atom below the crystal. That structure has a formation energy of −0.197 eV per atom and 11.8 Å³ per atom, and is listed with 8 atoms in its primitive cell. On its own mesh of k-points, that structure's gap is zero in r²SCAN.", "Only some starts reach its moments, and DFT often gives such a metal moments that the real one lacks, so this one's may not be real."]}, "run_times": {"relaxation_and_ground_state": ["The learned potential PET-OMat, first guess at the structure, which DFT may not use (8 atoms): 7 s on 4 vCPUs (AMD EPYC).", "r²SCAN single point, 15 runs (8 atoms): from 13 s (441 k-points, light settings) to 64 s (1,200 k-points, spin-polarised) on 4 vCPUs (AMD EPYC), summing to 7.1 min.", "r²SCAN single point, 6 runs (spin-polarised): from 12 s (16 atoms, 245 k-points, light settings) to 41 s (16 atoms, 600 k-points) on 16 vCPUs (AMD EPYC), summing to 2.0 min.", "r²SCAN relaxation, 2 runs (spin-polarised): 12 s (8 atoms, 441 k-points, 5 steps) and 71 s (16 atoms, 600 k-points, 4 steps) on 16 vCPUs (AMD EPYC).", "r²SCAN single point with band energies (16 atoms, 600 k-points, bands at 225 k-points, spin-polarised): 92 s on 16 vCPUs (AMD EPYC).", "r²SCAN single point with density of states (16 atoms, 108 k-points, 864-point k-mesh for the density of states, spin-polarised): 35 s on 16 vCPUs (AMD EPYC).", "r²SCAN+SOC single point with density of states (16 atoms, 108 k-points, 864-point k-mesh for the density of states): 1.8 min on 16 vCPUs (AMD EPYC).", "Together these used 2.4 vCPU-hours."]}}